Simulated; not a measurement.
{"formula": "C6H5ClN2O", "space_group": "P2_1/c", "property": "band gap", "method": {"name": "HSE06, without phonons or spin–orbit coupling, but for the values that name the coupling", "program": "dft", "known_error": "In our tests on crystals of molecules or rare-gas atoms, HSE06's gap was 2 to 4.6 eV narrower than our G₀W₀'s and 3.8 narrower than one measured band gap, though 0.3 above one edge of absorption."}, "notes": ["HSE06's band edges were sought on its k-mesh, at points where the ground state's bands lie at or near their edges, and where its own levels pointed to a narrower gap. So a place that symmetry doesn't fix is usually taken from those bands, and is only rough.", "Coordinates of k are in the reciprocal axes of the conventional cell."], "structure": {"cell": {"a": 6.954, "b": 13.51, "c": 9.59, "beta": 135.68}, "sites": [["C", "4e", 0.0165, 0.1239, 0.1947], ["C", "4e", 0.0403, 0.5237, 0.3221], ["C", "4e", 0.149, 0.5431, 0.7232], ["C", "4e", 0.2572, 0.1546, 0.2535], ["C", "4e", 0.3218, 0.2371, 0.7778], ["C", "4e", 0.4336, 0.0803, 0.2976], ["H", "4e", 0.1129, 0.6223, 0.7117], ["H", "4e", 0.1262, 0.6786, 0.3392], ["H", "4e", 0.2255, 0.497, 0.3683], ["H", "4e", 0.3473, 0.2445, 0.5773], ["H", "4e", 0.4164, 0.128, 0.6858], ["O", "4e", 0.3344, 0.1875, 0.893], ["N", "4e", 0.3569, 0.2003, 0.6685], ["N", "4e", 0.3838, 0.5152, 0.7838], ["Cl", "4e", 0.2509, 0.611, 0.1122]], "relaxed_in": "r²SCAN+rVV10", "starting_structure": "a measured one from the Crystallography Open Database"}, "values": {"band_gap_eV": 4.86, "gap_type": "indirect", "valence_top_at": "zone-boundary point k = (0, 0.5, 0.5)", "conduction_bottom_at": "near k = (0.2, 0, −0.33)", "least_direct_gap_eV": 4.93, "least_direct_gap_at": "zone-boundary point k = (0, 0, 0.5)", "band_gap_with_spin_orbit_eV": 4.86}, "ground_state": {"method": "r²SCAN+rVV10", "program": "dft", "energy_above_hull_meV_per_atom": 268, "band_gap_eV": 3.89, "magnetic_order": "none"}, "notes_on_the_results": {"notes": ["Spin–orbit coupling doesn't change the gap in r²SCAN on this structure, and so is taken not to change HSE06's.", "The remaining notes are on the crystal's structure and ground state.", "Its volume ends 7% smaller than in the measured structure from which it began. The calculation leaves out thermal and zero-point expansion."]}, "run_times": {"this_property": ["HSE06 single point with band energies (60 atoms, 8 k-points, bands at 5 k-points): 2.7 min on 16 vCPUs (AMD EPYC 7R43).", "r²SCAN single point (60 atoms, 16 k-points): 8 s on 16 vCPUs (AMD EPYC).", "r²SCAN single point (60 atoms, 64 k-points): 33 s on 4 vCPUs (AMD EPYC 9R45).", "r²SCAN single point with band energies, 2 runs (60 atoms, 16 k-points): 3 s (bands at 21 k-points) and 3 s (bands at 87 k-points) on one H100 GPU.", "r²SCAN+SOC single point with band energies (60 atoms, 16 k-points, with a search for the band edges over many further k-points): 45 s on 16 vCPUs (Intel Xeon).", "Together these used 59 vCPU-minutes and 6 s of an H100.", "Of these, the runs added for a study of the band edges with spin–orbit coupling (methods run: r²SCAN, r²SCAN+SOC) used 16 vCPU-minutes and 6 s of an H100.", "A calculation may also rest on runs that weren't added for it."]}}